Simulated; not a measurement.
{"formula": "Na2AgUCl8", "space_group": "P2/m", "property": "refractive index and optical absorption", "method": {"name": "r²SCAN+U by independent particles, moved to HSE06's gap, without excitons, local fields, phonons or spin–orbit coupling", "program": "dft", "known_error": "We have no test on magnets, and in our tests on 54 other crystals with direct gaps over 1.2 eV, it missed the refractive index measured below the gap by 3% on average."}, "notes": ["Spin–orbit coupling, which is left out, splits a partly filled f shell, and may change the gap and this spectrum markedly.", "The onsets share the error of HSE06's gap. We have no test on such magnets, and in our tests on four magnetic dioxides of actinides HSE06 missed the measured gap by 0.3 eV on average.", "The remaining notes are on the crystal's structure and ground state.", "The ground state's moments on uranium are the spins alone, without the orbital moments that spin–orbit coupling brings. The real moments on uranium, and their order, may be quite different, or they may vanish.", "In our tests on UO₂, CeO₂ and CeF₃, the gap in r²SCAN+U was about 1 to 3 eV too narrow (against the measured gaps in Chen and Kaltsoyannis, J. Phys. Chem. C 126, 11426, 2022; Lukens et al., Chemical Science, 2023; and Itoh et al., Journal of Luminescence, 2009).", "With spin–orbit coupling a gap in r²SCAN+U is usually too narrow, so it needn't be nearer the real one than the gap without.", "r²SCAN+U can choose the wrong magnetic order, or give one to a crystal that really has none."], "caution": "Some of these results are doubtful; see the notes after them.", "structure": {"cell": {"a": 6.14, "b": 8.716, "c": 6.413, "beta": 94.83}, "sites": [["Na", "2i", 0, 0.2227, 0], ["Ag", "1g", 0.5, 0, 0.5], ["U", "1h", 0.5, 0.5, 0.5], ["Cl", "2m", 0.2329, 0, 0.2015], ["Cl", "2n", 0.2321, 0.5, 0.1721], ["Cl", "4o", 0.2787, 0.2925, 0.66]], "relaxed_in": "r²SCAN+U (U = 1 eV on uranium)", "starting_structure": "a calculated one from the Alexandria database"}, "values": {"refractive_index_at_long_wavelengths": 1.83, "electronic_permittivity": 3.36, "refractive_index_at_589_nm": 1.75, "refractive_index_at_589_nm_by_polarisation": {"along b": 1.58, "at 19° from c": 1.82, "at 14° from a": 1.83}, "birefringence_at_long_wavelengths": 0.176, "birefringence_at_589_nm": 0.249, "abbe_number": null, "onset_of_direct_absorption_at_1_per_μm_eV": 1.75, "onset_above_band_gap_eV": 0.03, "onset_of_direct_absorption_at_10_per_μm_eV": 3.43, "direct_absorption_at_589_nm_per_μm": 3.1, "efficiency_of_an_ideal_solar_cell_0.5_μm_thick_by_direct_absorption_percent": 25.8}, "ground_state": {"method": "r²SCAN+U", "program": "dft", "energy_above_hull_meV_per_atom": 47, "magnetic_order": "antiferromagnetic", "kind_of_order_is_decided_in_this_method": false}, "notes_on_the_results": {"notes": ["Every transition is moved up by 1.03 eV, which makes the least direct gap 1.74 eV, as in HSE06. The band gap in HSE06 is 1.72 eV, and without phonons nothing is absorbed between the two.", "The transition across r²SCAN+U's least direct gap is forbidden or nearly so: its Kane energy 2|p|²/m is under 0.01 eV. No transition at that point up to 3.0 eV higher has a mean Kane energy of 1 eV.", "Some polarisation reaches 1 per μm at 1.74 eV, and each has done so by 2.40 eV. But they don't all reach it at once until 3.46 eV.", "Up to 9 eV, the mean ε₂, smoothed by 0.1 eV, has 6 peaks, of which the lowest in energy and the most prominent are 1.2 at 1.9 eV, 1.6 at 4.3 eV, 2.7 at 6.2 eV and 3.5 at 8.1 eV.", "Light of 589 nm lies above the direct gap, so the index there is the real part of a complex one, which we haven't tested and which can change fast with the wavelength. The mean index doesn't rise from 656 nm to 486, where it is 1.78 and 1.74, so it has no Abbe number.", "The mean indices, the absorption, its onsets and the efficiency are from n and k averaged over the three principal polarisations, whose permittivities are the eigenvalues of the complex tensor. The electronic permittivity is the mean of those eigenvalues in the static limit, and so needn't be the mean index squared. At 589 nm the three polarisations have indices of 1.58, 1.82 and 1.83, and coefficients 4πk/λ of 8.9, 0.22 and 0.05 per μm. The onsets that are given for single polarisations are for linear ones, which needn't be these. Where the polarisations differ much, a real film or powder can be far from their mean, depending on its grains' size and orientation.", "Sunlight (AM1.5G) offers 22.0 mA/cm² above the band gap of 1.72 eV, of which a film 500 nm thick on a mirror, with no reflection at its front, absorbs 19.8. With only the radiative loss of a perfect absorber with that gap, a film's efficiency would be 25.8%. That is as uncertain as the absorption near the edge.", "The shift exceeds the gap that it corrects, so the strength of the absorption near the edge is uncertain. Where that absorption is strong, the index is uncertain too, even at long wavelengths. In a magnet one shift for all transitions is crude, and those within an ion's own shell, which colour many such crystals, are missing. With uranium, spin–orbit coupling could lower the edge by anything from almost nothing to about 1.2 eV, and no value from this spectrum is corrected for that. If p, d or f levels of uranium form a band edge, spin–orbit coupling mixes them, which can brighten a weak or forbidden transition, though not one that parity forbids, and can shrink the spread between polarisations. r²SCAN+U misplaces the f levels of uranium, so the transitions from or to them are unreliable.", "The remaining notes are on the crystal's structure and ground state.", "The magnetic order is undecided, since the lowest states are too close to rank with confidence.", "The gap depends on the order: in r²SCAN+U and on the same k-points, another state, with a net moment of 1.0 μB per formula unit, has a gap that is 0.09 eV narrower."]}, "run_times": {"this_property": ["HSE06 single point with band energies, 2 runs (24 atoms, 12 k-points, bands at 6 k-points, spin-polarised): 7.2 to 9.2 min each on 32 vCPUs (Intel Xeon).", "PBEsol+U single point, 2 runs (24 atoms, 5 k-points, spin-polarised): 25 to 28 s each on 4 vCPUs (Intel Xeon).", "PBEsol+U search for the lowest filling of the orbitals (24 atoms, 5 k-points, spin-polarised, light settings): 2.4 min on 4 vCPUs (Intel Xeon).", "r²SCAN+U single point with independent-particle optics, 2 runs (24 atoms, 54 k-points, spin-polarised): 60 s (1 k-point for the optics, 62 empty bands) and 50 min (145 empty bands, k·p interpolation between the k-points) on 16 vCPUs (Intel Xeon).", "Together these used 23 vCPU-hours."]}}